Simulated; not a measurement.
{"formula": "BiMgTiO5", "space_group": "P2_1/c", "property": "electric field gradients and quadrupole couplings", "method": {"name": "r²SCAN", "program": "dft", "known_error": "In our tests on 74 crystals, 83 quadrupole couplings of various elements lay typically 10% from the measured ones, and within 25% four times in five, though small ones can be far off."}, "notes": ["The gradients are for atoms at rest. Vzz is the tensor's principal value of largest size. A coupling is the size of eQVzz/h, for the isotope's tabulated quadrupole moment Q (Stone, IAEA, INDC(NDS)-0833, 2021, and for Bi arXiv:2503.19488). A site's number counts its element's sites in the structure's order. The gradients are calculated with harder PAW data than usual, which can change the gradients at elements other than Bi by about a tenth.", "Spin–orbit coupling is left out, which can move the gradients at and beside Bi. In our tests it moved some heavy elements' by next to nothing, and Bi's in Bi₂Se₃ by over half."], "caution": "Some of these results are doubtful; see the notes after them.", "values": {"sites": {"Bi": {"Vzz_1e21_V_per_m2": -14.8, "asymmetry": 0.67, "Vzz_axis": "at 55° to its shortest bond (to O)", "isotope": "209Bi", "quadrupole_coupling_size_MHz": 151, "highest_NQR_line_MHz": 24.2}, "Mg": {"Vzz_1e21_V_per_m2": -0.94, "asymmetry": 0.92, "isotope": "25Mg", "quadrupole_coupling_size_MHz": 4.53, "highest_NQR_line_MHz": 1.21}, "Ti": {"Vzz_1e21_V_per_m2": 4.13, "asymmetry": 0.24, "isotope": "49Ti", "quadrupole_coupling_size_MHz": 24.7, "highest_NQR_line_MHz": 5.25}, "O1": {"Vzz_1e21_V_per_m2": 5.37, "asymmetry": 0.24, "isotope": "17O", "quadrupole_coupling_size_MHz": 3.33, "highest_NQR_line_MHz": 0.987}, "O2": {"Vzz_1e21_V_per_m2": 6.61, "asymmetry": 0.24, "isotope": "17O", "quadrupole_coupling_size_MHz": 4.09, "highest_NQR_line_MHz": 1.21}, "O3": {"Vzz_1e21_V_per_m2": 8.95, "asymmetry": 0.61, "isotope": "17O", "quadrupole_coupling_size_MHz": 5.54, "highest_NQR_line_MHz": 1.56}, "O4": {"Vzz_1e21_V_per_m2": 4.23, "asymmetry": 0.2, "isotope": "17O", "quadrupole_coupling_size_MHz": 2.62, "highest_NQR_line_MHz": 0.78}, "O5": {"Vzz_1e21_V_per_m2": 5.59, "asymmetry": 0.29, "isotope": "17O", "quadrupole_coupling_size_MHz": 3.46, "highest_NQR_line_MHz": 1.02}}}, "structure": {"cell": {"a": 5.288, "b": 10.738, "c": 8.336, "beta": 110.7}, "sites": [["Bi", "4e", 0.0457, 0.1053, 0.1598], ["Mg", "4e", 0.4621, 0.0902, 0.8339], ["Ti", "4e", 0.144, 0.6202, 0.952], ["O", "4e", 0.1555, 0.541, 0.1557], ["O", "4e", 0.182, 0.1986, 0.6724], ["O", "4e", 0.2459, 0.0347, 0.9918], ["O", "4e", 0.3015, 0.7272, 0.5143], ["O", "4e", 0.3129, 0.5468, 0.8188]], "relaxed_in": "r²SCAN", "starting_structure": "a calculated one from the Materials Project"}, "ground_state": {"method": "r²SCAN", "program": "dft", "energy_above_hull_meV_per_atom": 129, "magnetic_order": "none"}, "notes_on_the_results": {"notes": ["By Löwdin's projections, Bi's p orbital along the axis of Vzz holds 0.56 electrons, and the two across it 0.54 each on average. These counts move charge from anions to cations, so they compare only between sites with like neighbours, and to about 0.03 electron. In our tests an imbalance of under 0.2 electron followed the gradient poorly.", "At Mg, Ti, O1, O2, O3, O4 and O5, a coarser mesh of k-points may change the gradient by up to a quarter, or by 0.04 × 10²¹ V/m² where it is small.", "Where the asymmetry is near 1, Vzz's sign and axis say little.", "The remaining notes are on the crystal's structure and ground state.", "Learned potentials relaxed some other structures of this formula and put them higher, and DFT didn't calculate them, so one may still be lower.", "The ground state's Fermi level lies about 0.6 eV above a gap of about 0.8 eV, with 4 electrons between them for every 32 atoms, and about 0.6 eV below a gap of about 2.8 eV, with 4 holes between them for every 32 atoms."]}, "run_times": {"this_property": ["r²SCAN single point with electric field gradients, 2 runs (32 atoms, 800 eV cutoff): 59 s (240 k-points) and 60 s (120 k-points) on 16 vCPUs.", "r²SCAN single point (32 atoms, 210 k-points): 37 s on 16 vCPUs (AMD EPYC).", "Together these used 42 vCPU-minutes."]}}